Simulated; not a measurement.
{"formula": "La3Ga2CrO9", "space_group": "P-3m1", "property": "band gap and magnetic moments under pressure", "method": {"name": "r²SCAN+U (U = 1 eV on Cr), from cells of slightly less and more volume with the shape and atoms relaxed, at 0 K", "program": "dft", "known_error": "In our tests of r²SCAN on nine mostly stiff crystals without moments, the gap's dE/d ln V was on average 1.0 eV from the measured one and its dE/dP 7 meV per GPa, though a soft crystal's error per GPa can be many times that, and those tests say nothing of a magnet's slopes."}, "notes": ["The remaining notes are on the crystal's structure and ground state.", "In our tests on oxides, the gap in r²SCAN with a U missed measured ones by 0.5 eV on average, and was about as often too wide as too narrow.", "r²SCAN+U can choose the wrong magnetic order, or give one to a crystal that really has none."], "caution": "Some of these results are doubtful; see the notes after them.", "values": {"gap_slope_with_pressure_meV_per_GPa": null, "gap_slope_with_log_volume_eV": null, "least_direct_gap_slope_with_log_volume_eV": null, "log_moment_slope_with_log_volume": null, "hydrostatic_bulk_modulus_GPa": null}, "structure": {"cell": {"a": 5.485, "c": 6.718}, "sites": [["La", "1a", 0, 0, 0], ["La", "2d", "1/3", "2/3", 0.3347], ["Ga", "2d", "1/3", "2/3", 0.8342], ["Cr", "1b", 0, 0, 0.5], ["O", "3e", 0.5, 0, 0], ["O", "6i", 0.1671, 0.8329, 0.6671]], "relaxed_in": "r²SCAN+U (U = 1 eV on Cr)", "starting_structure": "a calculated one from the Alexandria database"}, "ground_state": {"method": "r²SCAN+U", "program": "dft", "energy_above_hull_meV_per_atom": 42, "band_gap_eV": 2.64, "magnetic_order": "antiferromagnetic"}, "notes_on_the_results": {"notes": ["Under pressure the cell's shape doesn't follow smoothly, so the numbers that follow may be far off, and don't count as results. With 2% less and more volume (steps of 0.02 in ln V), and the shape and atoms relaxed, in the same magnetic order, the pressure changes by +4.49 and −2.89 GPa, which is a bulk modulus of 184 GPa. Each 1% of volume changes a by 0.30% and c by 0.40%. The r²SCAN+U gap changes by −78 meV when squeezed and by +288 meV when stretched. Those make no single slope. The squeezed side alone gives a dE/d ln V of 3.92 eV and the stretched side 14.38, and neither counts as a result. The least direct gap changes by −30 meV when squeezed and by +165 meV when stretched. Those make no single slope. The squeezed side alone gives a dE/d ln V of 1.51 eV and the stretched side 8.23, and neither counts as a result. The integral of the spin density's size, which is 0.21 μB per atom, changes by −0.20% when squeezed and by +0.46% when stretched, so d ln m/d ln V is 0.16.", "A small strain leads to a lower energy, so the structure may be unstable, and these results are for it with its symmetry kept."]}, "run_times": {"this_property": ["r²SCAN+U relaxation in a fixed cell, 9 runs (30 atoms, 120 k-points, spin-polarised): from 39 s (3 steps) to 4.6 min (5 steps) on 16 vCPUs, summing to 16 min.", "r²SCAN+U single point with band energies, 3 runs (30 atoms, 120 k-points, bands at 55 k-points, spin-polarised): 22 to 80 s each on 16 vCPUs, summing to 2.8 min.", "Together these used 5.0 vCPU-hours."]}}